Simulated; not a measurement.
{"material": "amorphous SiO₂/largely crystalline HfO₂ with an oxide layer of 75% Eu and 25% Rb", "family": "dipole layers between amorphous silica and largely crystalline hafnia", "design": {"dopant": "Rb", "codopant": "Eu", "share": 75}, "added_cations_1e14_per_cm2": {"Eu": 5.44, "Rb": 1.81}, "method": "Learned potentials made this structure. NEP89 quenched the two films, and PET-MAD relaxed them, and then, with every mass set to 25 u, melted the middle of the stack at 5000 K, held it at 3200 K for 4.5 ps, cooled it to 1400 K in 9 ps and then to 100 K, and relaxed it. r²SCAN in VASP at 420 eV (PAW, Γ point, dipole correction) then relaxed it for up to 12 steps, towards 0.12 eV/Å. Atoms tagged 0 stayed where the potentials put them, and those tagged 2 moved as one body. A threshold shift is the vacuum step of a blank, which is the same stack with a layer of HfO₂, less this stack's. The learned potential is poor for open 4f shells, so it melted Y in place of Eu, and only the DFT relaxation tells the two apart. There Eu is trivalent, with its 4f electrons held in the core, so their levels are left out of the gap. Our DFT code has no PAW file of Eu, Gd or Yb with 4f in the core, so VASP calculated these cells. The undoped ones are our DFT code's.", "check_against_measurements": "This method missed its check: for six elements, differences between mean shifts were 0.32 V off, where 0.25 was allowed and predicting no change gives 0.44. That supports a large change's direction, and not its size. The other quantities are unchecked. No measured shift was compared for Eu. No measured shift was compared for Rb.", "limits": "There is no silicon channel, gate metal or fixed charge, and the layer was put at the interface by hand. The potentials have no explicit long-range electrostatics. PET-MAD's energies favour large dipoles more than r²SCAN's do, so it probably exaggerates differences between layers. The slab's free faces can set its gap. The melt's height is fixed by an assumed volume for each oxide, which the added thickness mostly repeats.", "note": "This is one small glass. Its step scatters from glass to glass by 0.6 to 1.2 V, depending on the layer, so only the mean of many is a prediction. A state's shares are of its weight inside VASP's PAW spheres, and another division would give other shares.", "zero_of_the_shifts": "The blank only adds HfO₂ to HfO₂, which should shift nothing, yet its vacuum step lies 0.26 ± 0.05 V from that of the stack with no layer, for an unknown cause. So the zero of these shifts is unsure by about that much, and those from the blank were mostly more negative than the measured ones.", "threshold_shift_of_all_cells_V": {"mean": -0.809, "standard_error": 0.083, "cells": 127, "mean_from_the_stack_with_no_layer": -0.547}, "r2SCAN": {"vacuum_step_hafnia_less_silica_eV": -0.999, "slab_gap_eV": 3.461, "highest_filled_state_shares": {"Si": 0.02, "O": 0.94, "Hf": 0.0, "Rb": 0.04, "Eu": 0.0}, "lowest_empty_state_shares": {"Si": 0.0, "O": 0.15, "Hf": 0.85, "Rb": 0.0, "Eu": 0.0}, "threshold_shift_V": -1.143, "largest_force_left_eV_per_angstrom": 0.223, "dopants": {"Eu": {"effective_coordination_number": 4.76, "oxygen_bond_angstrom": 2.28, "share_of_its_oxygens_on_Si": 0.52, "share_of_its_oxygens_on_Hf": 0.68}, "Rb": {"effective_coordination_number": 6.34, "oxygen_bond_angstrom": 2.901, "share_of_its_oxygens_on_Si": 0.93, "share_of_its_oxygens_on_Hf": 0.07}}, "Si_O_Si_bridges": 41, "oxygens_on_one_Si": 16, "O_O_bonds": 0}, "structure_from_the_learned_potentials": {"cell_angstrom": [10.5, 10.5, 29.0], "elements": "Si Si O O O Si O Si Si O O Si O O Si O O O O O O Si O O Si Si Si Si O O O Si O O O O Si O Si O O O O O Si O O O Si O O Si O Si O O Si O O O Si O Si O O O O O Si O Si O Hf O Hf O O O O O O O O O Hf Hf Hf Hf O O O O O O O Hf Hf Hf O O O O O Hf Hf O O O O Hf O Hf O O O Hf O Hf Hf O Hf O O Hf O O O O Hf Hf Hf O Hf O O O O O Hf O Hf O O O O O Rb O Eu O Eu O O O Eu Rb Eu O Eu Eu O O", "tags": "110100111011100001001011010000100110001000000011011111000101111100111011111111111121212121222112112221222221222212122122121212212121112121111222111111111111111111", "positions_angstrom": [[0.884, 7.624, 13.502], [5.652, 7.466, 9.341], [6.332, 1.3, 5.062], [4.393, 4.756, 12.17], [5.314, 8.679, 8.27], [4.929, 1.329, 5.916], [4.877, 2.175, 11.49], [8.281, 3.657, 10.486], [3.092, 9.733, 12.717], [9.841, 3.925, 6.789], [8.736, 2.222, 10.872], [8.755, 3.936, 18.802], [0.676, 3.521, 14.775], [1.359, 10.039, 5.309], [8.41, 9.022, 7.256], [3.289, 8.158, 5.489], [5.456, 6.79, 6.285], [8.953, 7.723, 16.386], [3.045, 9.826, 7.502], [9.927, 9.384, 6.827], [4.394, 6.579, 9.882], [8.284, 3.799, 7.251], [2.897, 2.373, 9.739], [3.69, 10.398, 14.037], [10.483, 0.13, 5.954], [8.391, 8.187, 13.045], [7.74, 1.018, 5.836], [6.879, 6.454, 6.98], [4.402, 2.863, 5.996], [0.426, 1.409, 6.824], [2.103, 5.037, 9.685], [3.821, 6.833, 6.268], [3.861, 0.31, 5.226], [6.028, 3.379, 13.67], [5.46, 2.208, 16.079], [8.003, 7.577, 6.651], [0.567, 2.962, 7.215], [3.082, 6.84, 7.746], [1.653, 3.434, 9.996], [7.867, 2.301, 6.823], [8.279, 9.181, 8.848], [9.19, 0.723, 5.083], [6.716, 6.516, 8.599], [3.444, 5.372, 5.642], [4.472, 10.071, 8.275], [1.948, 3.514, 6.641], [3.733, 3.939, 14.857], [4.339, 0.173, 9.76], [2.856, 9.693, 5.871], [1.652, 8.986, 13.017], [9.408, 4.741, 10.971], [3.336, 5.733, 8.925], [6.584, 8.006, 10.545], [5.274, 3.554, 15.138], [8.104, 3.951, 8.843], [0.556, 2.949, 8.833], [3.469, 4.04, 6.591], [1.378, 3.384, 11.562], [7.447, 10.14, 6.618], [7.046, 8.24, 13.893], [5.523, 3.589, 12.113], [2.726, 0.522, 11.72], [9.583, 6.22, 11.494], [0.478, 6.451, 12.333], [3.98, 4.497, 8.096], [5.157, 0.792, 7.449], [9.344, 7.239, 10.214], [8.423, 9.2, 11.679], [3.683, 1.353, 10.718], [7.414, 4.981, 6.555], [8.195, 8.381, 10.291], [6.784, 4.018, 11.158], [7.735, 6.671, 19.785], [1.1, 2.7, 18.002], [7.64, 1.154, 19.761], [7.324, 4.8, 19.054], [5.89, 9.205, 16.511], [7.062, 7.461, 18.158], [2.426, 0.143, 20.034], [5.842, 0.039, 20.103], [9.36, 4.1, 17.212], [9.335, 3.032, 20.084], [2.376, 9.618, 23.929], [5.868, 7.641, 20.309], [2.374, 2.934, 22.404], [2.639, 4.015, 18.482], [5.873, 8.183, 22.409], [5.852, 9.119, 18.553], [4.124, 6.78, 21.923], [5.856, 2.608, 20.154], [9.375, 9.614, 23.934], [7.623, 9.302, 22.117], [2.373, 1.558, 23.876], [9.333, 7.847, 20.287], [4.112, 7.788, 18.339], [4.126, 0.269, 23.501], [2.414, 9.182, 18.401], [10.457, 2.63, 16.32], [2.374, 6.808, 23.879], [0.624, 9.302, 22.114], [0.627, 6.781, 21.923], [7.554, 10.226, 18.314], [0.624, 4.052, 22.111], [5.874, 2.935, 22.404], [7.625, 0.268, 23.502], [2.372, 4.367, 23.93], [7.622, 6.782, 21.923], [2.177, 5.453, 19.83], [4.123, 1.531, 21.92], [7.624, 5.518, 23.503], [0.626, 1.53, 21.918], [9.374, 2.934, 22.403], [9.636, 5.503, 19.177], [5.875, 4.363, 23.933], [9.536, 0.431, 19.751], [4.124, 5.518, 23.505], [7.625, 1.53, 21.919], [5.871, 3.523, 17.986], [0.625, 5.518, 23.502], [9.374, 6.805, 23.877], [0.819, 1.311, 19.64], [4.124, 4.052, 22.116], [2.352, 7.966, 20.25], [9.374, 8.184, 22.408], [4.052, 2.563, 18.193], [4.127, 9.304, 22.112], [9.374, 1.554, 23.872], [0.733, 7.786, 18.144], [2.375, 8.184, 22.407], [4.18, 1.272, 19.824], [0.625, 0.269, 23.5], [7.712, 2.56, 18.248], [3.998, 6.578, 19.848], [9.655, 0.918, 16.029], [5.874, 9.612, 23.938], [4.559, 4.964, 18.808], [9.375, 4.365, 23.931], [2.428, 2.748, 20.245], [2.955, 6.926, 15.73], [4.148, 10.402, 18.183], [0.593, 6.78, 19.864], [5.875, 1.552, 23.871], [7.625, 4.052, 22.114], [5.871, 6.803, 23.879], [2.684, 6.626, 13.612], [8.354, 6.627, 12.479], [6.985, 0.975, 9.632], [2.174, 5.476, 17.028], [2.202, 4.403, 13.331], [4.086, 8.692, 12.017], [10.349, 6.208, 16.723], [2.789, 8.799, 16.38], [6.037, 4.601, 16.223], [9.857, 8.39, 13.664], [9.484, 9.704, 17.386], [10.35, 1.025, 12.661], [4.817, 6.925, 12.849], [0.925, 7.053, 15.066], [6.781, 7.345, 15.92], [4.453, 0.154, 15.939], [4.815, 6.887, 15.04], [0.974, 0.026, 17.992]]}, "structure_after_r2SCAN": {"cell_angstrom": [10.5, 10.5, 29.0], "elements": "Si Si O O O Si O Si Si O O Si O O Si O O O O O O Si O O Si Si Si Si O O O Si O O O O Si O Si O O O O O Si O O O Si O O Si O Si O O Si O O O Si O Si O O O O O Si O Si O Hf O Hf O O O O O O O O O Hf Hf Hf Hf O O O O O O O Hf Hf Hf O O O O O Hf Hf O O O O Hf O Hf O O O Hf O Hf Hf O Hf O O Hf O O O O Hf Hf Hf O Hf O O O O O Hf O Hf O O O O O Rb O Eu O Eu O O O Eu Rb Eu O Eu Eu O O", "tags": "110100111011100001001011010000100110001000000011011111000101111100111011111111111121212121222112112221222221222212122122121212212121112121111222111111111111111111", "positions_angstrom": [[0.95, 7.743, 13.368], [5.642, 7.461, 9.334], [6.332, 1.3, 5.062], [4.367, 4.852, 12.123], [5.314, 8.679, 8.27], [4.929, 1.329, 5.916], [4.892, 2.278, 11.427], [8.245, 3.718, 10.493], [3.062, 9.814, 12.49], [9.841, 3.925, 6.789], [8.65, 2.284, 10.938], [8.668, 4.167, 18.648], [0.531, 3.881, 14.779], [1.359, 10.039, 5.309], [8.41, 9.022, 7.256], [3.289, 8.158, 5.489], [5.456, 6.79, 6.285], [8.884, 7.794, 16.13], [3.045, 9.826, 7.502], [9.927, 9.384, 6.827], [4.396, 6.564, 9.87], [8.284, 3.799, 7.251], [2.928, 2.476, 9.66], [3.784, 10.373, 13.799], [10.483, 0.13, 5.954], [8.386, 8.266, 12.995], [7.74, 1.018, 5.836], [6.879, 6.454, 6.98], [4.402, 2.863, 5.996], [0.426, 1.409, 6.824], [2.064, 5.068, 9.656], [3.821, 6.833, 6.268], [3.861, 0.31, 5.226], [6.073, 3.5, 13.586], [5.608, 2.39, 16.044], [8.003, 7.577, 6.651], [0.567, 2.962, 7.215], [3.082, 6.84, 7.746], [1.643, 3.463, 9.978], [7.867, 2.301, 6.823], [8.279, 9.181, 8.848], [9.19, 0.723, 5.083], [6.716, 6.516, 8.599], [3.444, 5.372, 5.642], [4.472, 10.071, 8.275], [1.948, 3.514, 6.641], [3.722, 3.791, 14.727], [4.364, 0.249, 9.729], [2.856, 9.693, 5.871], [1.604, 9.135, 12.799], [9.395, 4.777, 10.968], [3.326, 5.734, 8.922], [6.569, 7.986, 10.549], [5.299, 3.659, 15.04], [8.104, 3.951, 8.843], [0.556, 2.949, 8.833], [3.469, 4.04, 6.591], [1.377, 3.4, 11.543], [7.447, 10.14, 6.618], [6.995, 8.333, 13.774], [5.51, 3.702, 12.045], [2.692, 0.662, 11.6], [9.574, 6.257, 11.475], [0.48, 6.506, 12.273], [3.98, 4.497, 8.096], [5.157, 0.792, 7.449], [9.324, 7.258, 10.19], [8.383, 9.264, 11.619], [3.707, 1.461, 10.64], [7.414, 4.981, 6.555], [8.174, 8.392, 10.276], [6.752, 4.166, 11.09], [7.681, 6.898, 19.611], [1.004, 2.929, 17.811], [7.546, 1.349, 19.593], [7.244, 5.046, 18.875], [5.798, 9.356, 16.362], [7.094, 7.767, 18.023], [2.326, 0.402, 19.85], [5.747, 0.273, 19.939], [9.224, 4.262, 17.056], [9.307, 3.304, 19.92], [2.288, 9.876, 23.706], [5.758, 7.872, 20.081], [2.286, 3.192, 22.181], [2.576, 4.222, 18.273], [5.785, 8.44, 22.186], [5.775, 9.346, 18.386], [4.036, 7.037, 21.7], [5.748, 2.85, 19.946], [9.287, 9.872, 23.711], [7.535, 9.559, 21.894], [2.285, 1.815, 23.653], [9.266, 8.086, 20.079], [3.99, 7.943, 18.059], [4.038, 0.526, 23.278], [2.307, 9.455, 18.226], [10.307, 2.804, 16.184], [2.286, 7.066, 23.656], [0.536, 9.559, 21.891], [0.539, 7.038, 21.7], [7.449, 10.454, 18.142], [0.536, 4.309, 21.888], [5.786, 3.192, 22.181], [7.537, 0.525, 23.279], [2.284, 4.624, 23.707], [7.534, 7.039, 21.7], [2.076, 5.701, 19.568], [4.035, 1.788, 21.697], [7.536, 5.775, 23.28], [0.538, 1.787, 21.695], [9.286, 3.191, 22.18], [9.552, 5.745, 18.979], [5.787, 4.62, 23.71], [9.43, 0.69, 19.639], [4.036, 5.776, 23.282], [7.537, 1.787, 21.696], [5.797, 3.721, 17.87], [0.537, 5.775, 23.279], [9.287, 7.062, 23.654], [0.705, 1.561, 19.468], [4.036, 4.31, 21.893], [2.272, 8.212, 20.04], [9.286, 8.441, 22.185], [3.968, 2.756, 17.985], [4.039, 9.562, 21.89], [9.286, 1.811, 23.649], [0.688, 7.991, 17.919], [2.287, 8.442, 22.184], [4.08, 1.493, 19.633], [0.537, 0.526, 23.277], [7.639, 2.783, 18.143], [3.893, 6.802, 19.623], [9.562, 1.086, 15.795], [5.786, 9.87, 23.715], [4.476, 5.162, 18.655], [9.287, 4.622, 23.708], [2.345, 2.996, 20.039], [2.906, 7.269, 15.673], [4.074, 10.592, 18.057], [0.516, 7.027, 19.645], [5.787, 1.81, 23.648], [7.537, 4.31, 21.891], [5.783, 7.061, 23.656], [2.617, 6.858, 13.496], [8.354, 6.684, 12.47], [7.021, 0.993, 9.601], [2.217, 5.675, 16.811], [2.172, 4.564, 13.284], [3.982, 8.767, 11.698], [10.315, 6.275, 16.488], [2.698, 9.18, 16.226], [5.952, 4.824, 16.074], [9.876, 8.489, 13.524], [9.37, 9.821, 17.145], [10.284, 1.036, 12.62], [4.854, 7.093, 12.684], [0.956, 7.366, 14.99], [6.682, 7.373, 15.828], [4.407, 0.381, 15.75], [4.688, 7.044, 14.899], [0.838, 0.25, 17.855]]}, "run_times": ["melt and quench of 2 cells with the learned potential PET-MAD, 64 runs (162 atoms): 2,958 to 5,435 s each on 4 vCPUs (AMD EPYC, Intel Xeon).", "r²SCAN relaxation in VASP, 127 runs (162 atoms): 1,085 to 6,194 s each on 16 vCPUs (AMD EPYC, Intel Xeon).", "HSE06 single point in VASP, 4 runs (162 atoms): 1,265 to 1,934 s each on 16 vCPUs (AMD EPYC, Intel Xeon)."]}